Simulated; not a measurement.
{"formula": "HfNb3O6", "space_group": "R-3", "property": "Seebeck coefficient against doping and temperature", "of": {"carriers": "electrons"}, "method": {"name": "Boltzmann equation at a constant relaxation time, on HSE06's bands with spin–orbit coupling, as our own script fitted them to its levels and r²SCAN's", "program": "The DFT code and BoltzTraP2 26.3.1"}, "notes": ["BoltzTraP2 interpolated the bands from 67 k-points that symmetry leaves distinct, and misses further points near the edges by about 1 meV.", "Each mass is that of one parabolic band with as many electrons and the same conductivity or Seebeck coefficient.", "The values without an axis are for grains of all orientations side by side.", "While one sign of carrier conducts, the coefficient depends on how the relaxation time changes with energy, and not on its length. The second set of values has scattering in proportion to the density of states, which in doped crystals missed measurements by more, nearly always falling short, and sometimes had the wrong sign.", "The highest power factor is sought among the dopings of 10¹⁷ to 10²¹ per cm³ that give the coefficient the carriers' own sign, and leave the Fermi level within 0.5 eV of the gap.", "Doping only moves the Fermi level in the static crystal's bands, which is crude at 10²¹ per cm³. Phonon drag and polarons are left out, and whether the crystal can be so doped or so heated isn't calculated.", "The remaining notes are on the crystal's structure and ground state.", "The gap in r²SCAN is typically 20 to 30% too narrow, by our tests."], "caution": "Some of these results are doubtful; see the notes after them.", "values": {"net_doping_per_cm3": [1e+18, 1e+19, 1e+20, 1e+21], "seebeck_coefficient_microvolt_per_K": {"300 K": [-730, -531, -333, -136], "600 K": [-760, -562, -362, -156], "900 K": [-766, -568, -368, -160]}, "seebeck_coefficient_with_scattering_by_density_of_states_microvolt_per_K": {"300 K": [-706, -508, -313, -137], "600 K": [-763, -565, -366, -165], "900 K": [-774, -575, -376, -170]}, "seebeck_coefficient_by_axis_microvolt_per_K": {"a": {"300 K": [-726, -528, -330, -134], "600 K": [-760, -562, -363, -157], "900 K": [-767, -568, -369, -162]}, "c": {"300 K": [-738, -539, -341, -139], "600 K": [-760, -561, -362, -154], "900 K": [-764, -566, -366, -157]}}, "conductivity_over_relaxation_time_1e18_per_ohm_m_s": {"300 K": [0.0063, 0.063, 0.62, 5.4], "600 K": [0.0045, 0.045, 0.44, 4.0], "900 K": [0.0034, 0.034, 0.34, 3.0]}, "conductivity_over_relaxation_time_by_axis_1e18_per_ohm_m_s": {"a": {"300 K": [0.0064, 0.064, 0.63, 5.4], "600 K": [0.0045, 0.045, 0.44, 4.0], "900 K": [0.0034, 0.034, 0.34, 3.1]}, "c": {"300 K": [0.0061, 0.061, 0.6, 5.5], "600 K": [0.0044, 0.044, 0.44, 4.0], "900 K": [0.0034, 0.034, 0.33, 3.0]}}, "fermi_level_above_the_conduction_band_bottom_eV": {"300 K": [-0.17, -0.11, -0.05, 0.03], "600 K": [-0.38, -0.26, -0.14, -0.01], "900 K": [-0.6, -0.42, -0.24, -0.05]}, "conductivity_mass_in_electron_masses": {"300 K": [4.5, 4.5, 4.6, 5.2], "600 K": [6.3, 6.3, 6.4, 7.1], "900 K": [8.2, 8.2, 8.3, 9.3]}, "seebeck_mass_in_electron_masses": {"300 K": [6.2, 6.2, 6.2, 5.3], "600 K": [3.9, 3.9, 3.9, 3.2], "900 K": [2.8, 2.8, 2.7, 2.2]}, "highest_power_factor_over_relaxation_time_1e10_W_per_m_K2_s": {"300 K": 11, "600 K": 10, "900 K": 8.3}, "doping_at_that_power_factor_per_cm3": {"300 K": 6e+20, "600 K": 6e+20, "900 K": 6e+20}, "seebeck_coefficient_at_that_power_factor_microvolt_per_K": {"300 K": -185, "600 K": -199, "900 K": -204}, "gap_of_these_bands_eV": 2.0}, "structure": {"cell": {"a": 8.152, "c": 14.552}, "sites": [["Hf", "6c", 0, 0, 0.2246], ["Nb", "18f", 0.0212, 0.2101, 0.4226], ["O", "18f", 0.0223, 0.2041, 0.6726], ["O", "18f", 0.0818, 0.5043, 0.8306]], "relaxed_in": "r²SCAN", "starting_structure": "a guess, made by putting other elements into another crystal's structure, and relaxing or resizing it with learned potentials"}, "ground_state": {"method": "r²SCAN", "program": "dft", "energy_above_hull_meV_per_atom": 0, "magnetic_order": "none"}, "notes_on_the_results": {"notes": ["The bands are r²SCAN's, corrected by a fit to HSE06's own levels at 36 k-points. Near the edges the fit misses a point that is left out of it by about 4 meV, on average.", "The bands have a gap of 2.00 eV, against a gap of 1.27 eV in r²SCAN with spin–orbit coupling.", "Within 0.3 eV of their bottom, the conduction bands have minima at the zone-boundary point k = (0, 0.5, 1) (3 valleys). Here k is in the reciprocal axes of the conventional cell. Valleys with a barrier of under 15 meV between them count as one."], "on_the_method": {"known_error": "In our only tests with gaps over 1 eV in r²SCAN, on three oxides and TiCoSb, whose gaps reach 2.2 eV, it fell short of all 14 measured coefficients, typically by a third."}}, "run_times": {"this_property": ["r²SCAN+SOC single point with band energies, 5 runs (20 atoms, 50 k-points): from 14 s (bands at 4 k-points) to 35 s (bands at 45 k-points) on 16 vCPUs (AMD EPYC), summing to 2.1 min.", "Gaussian-process model of a hybrid's correction to the bands, 3 runs: 1 to 2 s each on 4 vCPUs, summing to 4 s.", "HSE06+SOC single point with band energies, 5 runs (20 atoms, 3×3×3 k-mesh, bands at 6 k-points, light settings): 97 s to 2.1 min each on 32 vCPUs (AMD EPYC), summing to 9.4 min.", "BoltzTraP2, band interpolation and Boltzmann transport (20 atoms, 12 bands, 67 irreducible k-points): 4 s on 4 vCPUs (Intel Xeon).", "BoltzTraP2, band interpolation and search for valleys (20 atoms, 12 bands, 67 irreducible k-points): 2 s on 4 vCPUs (Intel Xeon).", "Together these used 5.6 vCPU-hours."]}}